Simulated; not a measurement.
{"formula": "Cs2NaPuBr6", "space_group": "Fm-3m", "property": "relaxed structure and formation energy", "method": {"name": "r²SCAN+U (U = 1 eV on Pu)", "program": "dft", "known_error": "On 18 oxides and halides of Np and Pu in our tests, each left out of the fit of its elements' energies, it missed measured formation enthalpies by 0.04 eV per atom on average, but, partly against estimated enthalpies, it put some halides 0.05 to 0.27 too low."}, "notes": ["A learned potential took the relaxation's first steps, and DFT finished it. No distortion of lower symmetry was looked for, except any that an order of spins or orbitals brings, so the crystal may be unstable against one.", "The values with spin–orbit coupling rest on a further run, with no atom moved and the spins started along c. All the others leave it out.", "The hull is built from a list of measured and predicted phases of these elements, in the same method. Most of those were relaxed by a learned potential and then loosely by DFT, which in a few left the potential's cell as it was.", "The energies of the metals with a U, and of O₂, F₂ and Cl₂, each have a shift that is fitted to measured formation enthalpies.", "The density takes Pu's mass number as 244.", "The formation energy is relative to bcc Cs, bcc Na, Pu's fitted energy and solid Br₂.", "Our list of phases has no other structure of this formula, so none was compared.", "The moments on plutonium are the spins alone, without the orbital moment, which opposes the spin and is usually as large or larger. The real moments on plutonium, and their order, may be quite different, or they may vanish. With five 5f electrons plutonium's real moment is about 1 μB at most, and with six it is zero, so a larger spin here doesn't mean a larger real moment.", "Plutonium has no stable isotope, so this crystal is radioactive.", "The formation energy isn't corrected for spin–orbit coupling.", "In our tests on NpO₂ and PuO₂, the gap in r²SCAN+U was 0.9 to 1.4 eV too narrow (against the measured gaps in McCleskey et al., J. Appl. Phys. 113, 013515, 2013).", "With spin–orbit coupling a gap in r²SCAN+U is usually too narrow, so it needn't be nearer the real one than the gap without.", "r²SCAN+U can choose the wrong magnetic order, or give one to a crystal that really has none."], "caution": "Some of these results are doubtful; see the notes after them.", "values": {"formation_energy_eV_per_atom": -2.028, "energy_above_hull_meV_per_atom": 0, "band_gap_eV": 2.01, "gap_is_direct": true, "least_direct_gap_eV": 2.01, "density_g_per_cm3": 4.43, "volume_Å3_per_atom": 37.91, "magnetic_order": "ferromagnetic", "kind_of_order_is_decided_in_this_method": false, "net_moment_μB_per_formula_unit": 5.0, "band_gap_with_spin_orbit_eV": 1.73, "dimensions_of_bonding": 3, "is_polar": false, "nearest_neighbours_Å": {"Pu–Br": 2.86, "Na–Br": 2.88, "Cs–Br": 4.06}, "neighbours": {"Cs": "12 Br at 4.06 Å [CsBr₁₂ cuboctahedron]", "Na": "6 Br at 2.88 Å [NaBr₆ octahedron]", "Pu": "6 Br at 2.86 Å [PuBr₆ octahedron]", "Br": "1 Pu at 2.86 Å, 1 Na at 2.88 Å and 4 Cs at 4.06 Å"}, "lowest_mixture_of_other_formulas": [{"formula": "Cs3PuBr6", "space_group": "P2_1/c", "share_of_atoms": 0.6, "formation_energy_eV_per_atom": -2.081, "structure_is_by_analogy": true}, {"formula": "NaBr", "space_group": "Fm-3m", "share_of_atoms": 0.2, "formation_energy_eV_per_atom": -1.807, "structure_is_from": "the Materials Project"}, {"formula": "CsPu2Br7", "space_group": "Pnma", "share_of_atoms": 0.2, "formation_energy_eV_per_atom": -2.049, "structure_is_by_analogy": true}], "energy_above_that_mixture_meV_per_atom": -8}, "structure": {"cell": {"a": 11.489}, "sites": [["Cs", "8c", 0.25, 0.25, 0.25], ["Na", "4a", 0, 0, 0], ["Pu", "4b", 0.5, 0.5, 0.5], ["Br", "24e", 0.251, 0, 0]], "relaxed_in": "r²SCAN+U (U = 1 eV on Pu)", "before_relaxation": {"source": "a calculated one from the Alexandria database", "space_group": "Fm-3m", "cell": {"a": 11.607}, "sites": [["Cs", "8c", 0.25, 0.25, 0.25], ["Na", "4a", 0, 0, 0], ["Pu", "4b", 0.5, 0.5, 0.5], ["Br", "24e", 0.2534, 0, 0]]}}, "notes_on_the_results": {"notes": ["Through its 6 Br, Na shares corners with 6 Pu. Through its 6 Br, Pu shares corners with 6 Na. That count leaves out Cs.", "The magnetic order is undecided, since the lowest states are too close to rank with confidence. The spins lie 8.1 Å or more apart and hardly couple, so they would be paramagnetic at all but the lowest temperatures.", "Occupations of the f shells' natural orbitals, out of 1 for each spin, with U = 1 eV on Pu: Pu, majority 1.00 × 3, 0.99 × 2, 0.07 × 2 and minority 0.04 × 2, 0.03, 0.02 × 3, 0.00. These 5f orbitals are found without spin–orbit coupling, which would mix them, so the real states are combinations of them.", "The electrons with a U may settle in several states, and this is the lowest that a search found in this cell. The orbitals with a U have less symmetry than the starting structure, and the atoms were free to follow.", "The band gap is direct, at X. Both edges of the gap belong to the majority spin. The valence bands are as high at W, to within 0.01 eV."]}, "run_times": {"relaxation_and_ground_state": ["The learned potential PET-OMat, first guess at the structure, which DFT may not use (10 atoms): 8 s on 4 vCPUs (AMD EPYC).", "r²SCAN+U single point, 10 runs (spin-polarised): from 11 s (10 atoms, 16 k-points, light settings) to 40 s (10 atoms, 32 k-points, light settings) on 4 vCPUs, summing to 3.5 min.", "r²SCAN+U single point (20 atoms, 16 k-points, spin-polarised, light settings): 18 s on 16 vCPUs (Intel Xeon).", "r²SCAN+U search for the lowest filling of the orbitals, 2 runs (10 atoms, 2×2×2 k-mesh, spin-polarised, light settings): 12 to 40 s each on 4 vCPUs (AMD EPYC).", "r²SCAN+U relaxation, 2 runs (10 atoms, 3×3×3 k-mesh, spin-polarised): 78 s (3 steps) and 2.6 min (7 steps) on 4 vCPUs (Intel Xeon).", "r²SCAN+U relaxation, 3 runs (spin-polarised, 2 steps): from 34 s (10 atoms, 5×5×5 k-mesh) to 1.9 min (20 atoms, 64 k-points) on 16 vCPUs (Intel Xeon), summing to 3.3 min.", "r²SCAN+U single point with band energies, 2 runs (10 atoms, 128 k-points, spin-polarised): 26 s (bands at 38 k-points) and 38 s (bands at 32 k-points) on 16 vCPUs (Intel Xeon).", "r²SCAN+U single point with band energies (10 atoms, 16 k-points, bands at 14 k-points, spin-polarised): 21 s on 4 vCPUs (AMD EPYC).", "r²SCAN+U+SOC single point with band energies, 2 runs (10 atoms, 16 k-points): 93 s (bands at 14 k-points) and 2.6 min (with a search for the band edges over many further k-points) on 16 vCPUs (Intel Xeon).", "Together these used 2.9 vCPU-hours."]}}